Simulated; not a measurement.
{"fragment": "BH2N(C(CH3)(NCH3))(CH3)", "formula": "BC4H11N2", "face": "Rh(111)", "about": "Part of a network of reactions for the thermal atomic layer deposition of Rh on itself. The slab was cut from the crystal at rev-vdW-DF2's lattice (a = 3.811 Å), and is 6.6 Å thick, with its lowest 50% of atoms held. In rev-vdW-DF2's tests of this slab with Cl, CO and an adatom, a finer k-mesh than the energies' moved an energy of adsorption by up to 0.01 eV (0.6%), a wider cell (where the site was the same) by 0.04 eV (2.1%), and more held layers by 0.06 eV (3.0%), where the percentages are of those energies' mean size. The clean slab has no moment in rev-vdW-DF2, but r²SCAN+rVV10 has a magnetic state that is 3 meV an atom lower, which isn't used.", "method": "Plane-wave PAW DFT. rev-vdW-DF2 made the structures and vibrations, from starts that learned potentials proposed, and r²SCAN+rVV10, optB88-vdW and RPBE are single points on those structures. optB88-vdW is close kin to rev-vdW-DF2, so their agreement shows little, and RPBE has no dispersion, so it binds large fragments too weakly. A star marks what is adsorbed. Each fragment is alone in its cell on a clean face, where a film that grows is crowded and rough. Energies are electronic, with no zero-point energy unless they say so. The slab is Rh64, with its lowest 32 atoms held, in a cell of 1.01 nm² by 25 Å, with a dipole correction. Its k-mesh is 2×2 shifted for structures and 3×3 shifted for energies, which are extrapolated from a Gaussian smearing of 0.2 eV. Each energy had a search for lower electronic states. rev-vdW-DF2's also tested for a magnet, and the other methods have spin only where it found one. Free molecules and solids were relaxed in rev-vdW-DF2 too, in cells and meshes of their own, and each method has one cutoff for them and the slab. Atoms count as bonded within 1.22 times the sum of their covalent radii plus 0.1 Å, and hollows of different stacking aren't told apart. Wavenumbers are with the slab held still, so by the reduced mass the stretch of a bond to one of its atoms is too low, by up to about half where that atom is much the lighter.", "search": "The learned potential PET-MAD relaxed 112 starts, which were made by docking it at random sites. It then tried 96 changes to the lowest. Another learned potential relaxed 144 more starts. DFT relaxed 5 of the proposed structures.", "known_errors": ["Against 9 binding energies of H, O and small molecules on Ru, Rh and Ir, derived from measurements, the mean absolute error was 0.33 eV (29% of the mean size) in rev-vdW-DF2, 0.49 (43%) in r²SCAN+rVV10, 0.33 (29%) in optB88-vdW and 0.29 (25%) in RPBE. In rev-vdW-DF2, all of them were too strong. RPBE's error is mostly that of NH₃ and two alkanes, which it binds too weakly or not at all. In rev-vdW-DF2, 7 differences between them of over 0.2 eV (0.61 on average) were 25% off, and 100% had the right sign. So rev-vdW-DF2 missed our pass mark (0.2 eV and 25%, with differences under 50% off and 85% right in sign). Trends between faces are barely tested. No measured case had a halogen, a precursor or a large ligand, or was on Mo or a compound.", "A random 75 early fragments were searched again, about three times as hard and from another seed. In rev-vdW-DF2 that found a state over 0.1 eV lower (3% of a mean formation energy) in 6 of them, by at most 0.8 eV. The larger ones among them had had about 50 to 65 starts on PET-MAD, where later ones have 112."], "first_starts_that_became_something_else_on_PET-MAD": {"BHN(C(CH3)(NCH3))(CH3)* + H*": 13, "BN(C(CH3)(NCH3))(CH3)* + 2 H*": 11, "cyclo[BH2N(CH3)C(CH3)N(CH3)]*": 1}, "adsorption_energy_eV": {"reaction": "BH2N(C(CH3)(NCH3))(CH3)(g) → BH2N(C(CH3)(NCH3))(CH3)*", "rev-vdW-DF2": -2.81, "r²SCAN+rVV10": -3.41, "optB88-vdW": -2.69, "RPBE": -0.95, "range": "2.46 eV, 100% of their mean size (0.72 eV without RPBE)", "signs": "agree"}, "formation_energy_eV": {"reaction": "BH3(g) + 2 NH3(g) + 4 CH4(g) → BH2N(C(CH3)(NCH3))(CH3)* + 7 H2(g)", "rev-vdW-DF2": 0.28, "r²SCAN+rVV10": 0.37, "optB88-vdW": 0.4, "RPBE": 3.1, "range": "2.82 eV, 272% of their mean size (0.12 eV without RPBE)", "signs": "agree"}, "desorption": {"about": "Whole, by detailed balance with an ideal gas, assuming that every collision sticks with no barrier, on 15 sites a nm². It may react sooner. The adsorbate's atoms vibrate harmonically on a rigid slab, with imaginary modes and those under 50 cm⁻¹ raised to that, which understates the entropy of what is loosely bound.", "°C": [200, 300, 400], "rev-vdW-DF2_zero_point_change_on_adsorbing_eV": -0.03, "free_energy_of_adsorption_at_10_Pa_eV": {"rev-vdW-DF2": [-1.37, -1.06, -0.75], "r²SCAN+rVV10": [-1.97, -1.66, -1.35], "optB88-vdW": [-1.25, -0.94, -0.63], "RPBE": [0.49, 0.8, 1.11]}, "log10_rate_constant_per_s": {"rev-vdW-DF2": [-10.7, -5.4, -1.8], "r²SCAN+rVV10": [-17.1, -10.7, -6.3], "optB88-vdW": [-9.4, -4.4, -0.9], "RPBE": [9.2, 10.9, 12.1], "range": [26.3, 21.6, 18.4], "range_without_RPBE": [7.7, 6.3, 5.4]}}, "in_rev-vdW-DF2": {"bonded": "B to 3 Rh; H to 1 Rh (×2); N to 1 Rh (×2)", "bonds_to_the_slab_Å": {"B1–Rh(s)": [2.1, 2.15, 2.19], "H2–Rh(s)": [1.73], "H3–Rh(s)": [1.7], "N4–Rh(s)": [2.38], "N14–Rh(s)": [2.08]}, "own_bonds_Å": {"B1–H2": 1.38, "B1–H3": 1.4, "B1–N4": 1.51, "N4–C5": 1.48, "N4–C9": 1.4, "C9–C10": 1.5, "C9–N14": 1.31, "N14–C15": 1.47}, "bader_charge_e": 0.03, "bader_charges_e": {"B1": 1.16, "N4": -1.32, "C5": 0.3, "C9": 0.98, "C10": 0.02, "N14": -1.06, "C15": 0.31}, "work_function_eV": {"clean": 5.43, "with_it": 3.65}, "d_band_centre_of_the_bonded_atoms_when_clean_eV": -1.77, "largest_move_of_a_slab_atom_Å": 0.14, "wavenumbers_cm-1": "50 79 91 110 120 190 204 218 239 285 323 363 392 445 465 493 547 578 630 727 766 887 982 995 1014 1065 1074 1093 1101 1121 1165 1178 1282 1355 1368 1399 1401 1415 1422 1435 1441 1458 1535 1639 1689 2893 2925 2945 2955 2987 3000 3009 3017 3090", "poses_and_their_eV_above_it_on_the_structures_mesh": [["B to 3 Rh; H to 1 Rh (×2); N to 1 Rh (×2)", 0.0], ["B to 3 Rh; H to 1 Rh (×2); N to 1 Rh; C to 1 Rh; N to 2 Rh", 0.03], ["B to 3 Rh; H to 1 Rh (×2); N to 1 Rh (×2)", 0.06], ["B to 3 Rh; H to 1 Rh; N to 1 Rh; C to 1 Rh; N to 2 Rh", 0.12]], "structure_Å": "B1 0.00 0.00 1.48; H2 -1.12 -0.73 1.80; H3 1.10 -0.82 1.75; N4 0.07 1.22 2.38; C5 -1.18 1.59 3.09; H6 -2.02 1.17 2.53; H7 -1.30 2.69 3.11; H8 -1.19 1.19 4.11; C9 1.27 1.70 2.90; C10 1.22 2.32 4.27; H11 2.17 2.78 4.54; H12 0.45 3.11 4.28; H13 0.94 1.58 5.04; N14 2.39 1.62 2.21; C15 3.66 1.87 2.91; H16 4.45 1.34 2.36; H17 3.64 1.48 3.94; H18 3.90 2.94 2.91; Rh(s) -0.11 1.64 0.04; Rh(s) 1.32 -0.81 0.07; Rh(s) -1.46 -0.78 0.10; Rh(s) 2.60 1.56 0.14"}, "run_times": ["a search for a fragment's poses with the learned potential PET-MAD (82 atoms): 631 s on 16 vCPUs (Intel Xeon).", "relaxations with a learned potential, and not DFT (82 atoms): 31 s on one shared H100.", "rev-vdW-DF2 relaxation of a slab, 6 runs (64 to 82 atoms): 27 to 777 s each on 16 vCPUs (AMD EPYC, Intel Xeon).", "rev-vdW-DF2 single point on a slab, with a search for lower electronic states, 4 runs (64 to 82 atoms): 18 to 590 s each on 16 vCPUs (AMD EPYC, Intel Xeon).", "r²SCAN+rVV10 single point on a slab, with a search for lower electronic states, 2 runs (64 to 82 atoms): 101 to 212 s each on 16 vCPUs (AMD EPYC).", "optB88-vdW single point on a slab, with a search for lower electronic states, 2 runs (64 to 82 atoms): 40 to 51 s each on 16 vCPUs (AMD EPYC).", "RPBE single point on a slab, with a search for lower electronic states, 2 runs (64 to 82 atoms): 29 to 44 s each on 16 vCPUs (AMD EPYC).", "rev-vdW-DF2 force constants of an adsorbate by finite differences in the DFT code, 3 runs (82 atoms): 484 to 1,529 s each on 16 vCPUs (AMD EPYC, Intel Xeon)."]}